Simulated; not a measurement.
{"formula": "Y5BTe2", "space_group": "Pbam", "property": "Bader charges", "method": {"name": "r²SCAN+rVV10, with Bader's analysis of the density", "program": "our DFT code", "known_error": "In our tests on over 100 crystals, our DFT code's and VASP's mean charges of an element differed by 0.01 e in the median, and by about 0.3 e at most, in perchlorates, where our DFT code's match a calculation with all the electrons."}, "notes": ["Sites are numbered by element in the order of the structure's list, and are given only where an element's atoms differ by 0.05 e or more.", "A Bader charge is not an oxidation state: in a salt it's usually smaller, and in an alloy it also counts how the atoms share the space.", "Our own script averages the atoms' charges, and gives any maximum of the density on a bond between two like atoms of a non-metal or metalloid to those atoms.", "Electrons between the atoms, as in an electride, count as an atom's unless the density has a maximum there.", "The values leave out spin–orbit coupling.", "The remaining notes are on the crystal's structure and ground state.", "r²SCAN+rVV10 can give a metal moments that are too large, or that the real one lacks, and can choose the wrong order."], "caution": "The crystal's structure or ground state is in some doubt; see the notes after the results.", "structure": {"cell": {"a": 9.204, "b": 11.634, "c": 3.943}, "sites": [["Y", "2a", 0, 0, 0], ["Y", "4g", 0.0959, 0.2925, 0], ["Y", "4h", 0.1737, 0.5509, 0.5], ["B", "2c", 0, 0.5, 0], ["Te", "4h", 0.1397, 0.8187, 0.5]], "relaxed_in": "r²SCAN+rVV10", "starting_structure": "a calculated one from the Alexandria database"}, "values": {"mean_charges_e": {"Y": 1.23, "B": -2.55, "Te": -1.79}, "charges_of_unlike_sites_e": {"Y1": 0.46, "Y2": 1.4, "Y3": 1.43}, "mean_basin_volumes_Å3": {"Y": 21.0, "B": 26.8, "Te": 39.6}}, "ground_state": {"method": "r²SCAN+rVV10", "program": "our DFT code", "energy_above_hull_meV_per_atom": 60, "magnetic_order": "ferromagnetic", "kind_of_order_is_decided_in_this_method": false}, "notes_on_the_results": {"notes": ["The remaining notes are on the crystal's structure and ground state.", "The magnetic order is undecided, since the lowest states are too close to rank with confidence."]}, "run_times": {"this_property": ["Our DFT code, r²SCAN+rVV10 single point with Bader charges (16 atoms, 256 k-points, spin-polarised): 88 s on 16 vCPUs (AMD EPYC)."]}}